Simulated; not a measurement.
{"fragment": "cyclo[C(CH2CH3)CH2CH2CHCH]", "formula": "C7H11", "face": "RuAl(100)", "about": "Part of a network of reactions for the thermal atomic layer deposition of RuAl on itself. The slab was cut from the crystal at rev-vdW-DF2's lattice (a = 2.993 Å), and is 8.8 Å thick, with its lowest 57% of atoms held and Al outermost. In rev-vdW-DF2 it had the lowest surface energy of 8 endings of 5 low-index faces that aren't polar, each in its smallest cell, at chemical potentials midway between those of the film's equilibria with its two neighbouring solids. In rev-vdW-DF2's tests of this slab with Cl, CO and an adatom, a finer k-mesh than the energies' moved an energy of adsorption by up to 0.02 eV (0.9%), a wider cell (where the site was the same) by 0.02 eV (0.9%), and more held layers by 0.02 eV (1.2%), where the percentages are of those energies' mean size.", "method": "Plane-wave PAW DFT. rev-vdW-DF2 made the structures and vibrations, from starts that learned potentials proposed, and r²SCAN+rVV10, optB88-vdW and RPBE are single points on those structures. optB88-vdW is close kin to rev-vdW-DF2, so their agreement shows little, and RPBE has no dispersion, so it binds large fragments too weakly. A star marks what is adsorbed. Each fragment is alone in its cell on a clean face, where a film that grows is crowded and rough. Energies are electronic, with no zero-point energy unless they say so. The slab is Al48Ru36, with its lowest 48 atoms held, in a cell of 1.07 nm² by 27.5 Å, with a dipole correction. Its k-mesh is 2×2 shifted for structures and 3×3 for energies, which are extrapolated from a Gaussian smearing of 0.2 eV. Each energy had a search for lower electronic states. rev-vdW-DF2's also tested for a magnet, and the other methods have spin only where it found one. Free molecules and solids were relaxed in rev-vdW-DF2 too, in cells and meshes of their own, and each method has one cutoff for them and the slab. Atoms count as bonded within 1.22 times the sum of their covalent radii plus 0.1 Å, and hollows of different stacking aren't told apart. Wavenumbers are with the slab held still, so by the reduced mass the stretch of a bond to one of its atoms is too low, by up to about half where that atom is much the lighter.", "search": "The learned potential PET-MAD relaxed 112 starts, which were made by docking it at random sites. It then tried 96 changes to the lowest. Another learned potential relaxed 144 more starts. DFT relaxed 5 of the proposed structures.", "known_errors": ["Against 9 binding energies of H, O and small molecules on Ru, Rh and Ir, derived from measurements, the mean absolute error was 0.33 eV (29% of the mean size) in rev-vdW-DF2, 0.49 (43%) in r²SCAN+rVV10, 0.33 (29%) in optB88-vdW and 0.29 (25%) in RPBE. In rev-vdW-DF2, all of them were too strong. RPBE's error is mostly that of NH₃ and two alkanes, which it binds too weakly or not at all. In rev-vdW-DF2, 7 differences between them of over 0.2 eV (0.61 on average) were 25% off, and 100% had the right sign. So rev-vdW-DF2 missed our pass mark (0.2 eV and 25%, with differences under 50% off and 85% right in sign). Trends between faces are barely tested. No measured case had a halogen, a precursor or a large ligand, or was on Mo or a compound.", "A random 75 early fragments were searched again, about three times as hard and from another seed. In rev-vdW-DF2 that found a state over 0.1 eV lower (3% of a mean formation energy) in 6 of them, by at most 0.8 eV. The larger ones among them had had about 50 to 65 starts on PET-MAD, where later ones have 112."], "first_starts_that_became_something_else_on_PET-MAD": {"cyclo[C(CH2CH3)CCHCH2CH2]* + H*": 4, "[CH3][CH2][C]12[CH][CH]1[CH2][CH2]2*": 1}, "formation_energy_eV": {"reaction": "7 CH4(g) → cyclo[C(CH2CH3)CH2CH2CHCH]* + 8.5 H2(g)", "rev-vdW-DF2": 5.25, "r²SCAN+rVV10": 6.15, "optB88-vdW": 5.14, "RPBE": 7.2, "range": "2.06 eV, 35% of their mean size (1.01 eV without RPBE)", "signs": "agree"}, "in_rev-vdW-DF2": {"bonded": "C to 1 Al", "bonds_to_the_slab_Å": {"C11–Al(s)": [2.09]}, "own_bonds_Å": {"C1–C5": 1.53, "C5–C8": 1.5, "C8–C9": 1.36, "C9–C11": 1.48, "C11–C13": 1.55, "C8–C16": 1.51, "C13–C16": 1.55}, "bader_charge_e": -0.86, "bader_charges_e": {"C1": 0.02, "C5": 0.05, "C8": -0.12, "C9": -0.11, "C11": -0.53, "C13": 0.04, "C16": 0.03}, "work_function_eV": {"clean": 3.36, "with_it": 3.2}, "largest_move_of_a_slab_atom_Å": 0.26, "poses_and_their_eV_above_it_on_the_structures_mesh": [["C to 1 Al", 0.0], ["C to 1 Al", 0.03], ["C to 1 Al (×3); H to 1 Al", 0.37]], "structure_Å": "C1 0.00 0.00 3.54; H2 -0.92 0.50 3.88; H3 0.26 -0.77 4.29; H4 -0.22 -0.51 2.59; C5 1.13 1.01 3.38; H6 1.31 1.53 4.34; H7 0.82 1.81 2.68; C8 2.45 0.43 2.94; C9 2.74 -0.86 2.59; H10 1.99 -1.65 2.54; C11 4.17 -1.10 2.31; H12 4.53 -2.03 2.79; C13 4.85 0.17 2.88; H14 5.67 0.56 2.22; H15 5.35 -0.05 3.84; C16 3.73 1.22 3.07; H17 3.78 1.73 4.05; H18 3.80 2.04 2.32; Al(s) 4.41 -1.40 0.26"}, "run_times": ["a search for a fragment's poses with the learned potential PET-MAD (102 atoms): 1,025 s on 16 vCPUs (AMD EPYC).", "relaxations with a learned potential, and not DFT (102 atoms): 27 s on one shared H100.", "rev-vdW-DF2 relaxation of a slab, 6 runs (84 to 102 atoms): 28 to 358 s each on 16 vCPUs (AMD EPYC).", "rev-vdW-DF2 single point on a slab, with a search for lower electronic states, 3 runs (84 to 102 atoms): 16 to 403 s each on 16 vCPUs (AMD EPYC).", "r²SCAN+rVV10 single point on a slab, with a search for lower electronic states, 2 runs (84 to 102 atoms): 105 to 228 s each on 16 vCPUs (AMD EPYC).", "optB88-vdW single point on a slab, with a search for lower electronic states, 2 runs (84 to 102 atoms): 30 to 94 s each on 16 vCPUs (AMD EPYC, Intel Xeon).", "RPBE single point on a slab, with a search for lower electronic states, 2 runs (84 to 102 atoms): 25 to 60 s each on 16 vCPUs (AMD EPYC).", "rev-vdW-DF2 force constants of an adsorbate by finite differences in the DFT code, 3 runs (102 atoms): 677 to 1,164 s each on 16 vCPUs (AMD EPYC, Intel Xeon)."]}